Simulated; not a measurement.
{"formula": "Pd7SnSb2Te2", "space_group": "I4/mmm", "property": "Bader charges", "method": {"name": "r²SCAN, with Bader's analysis of the density", "program": "our DFT code", "known_error": "In our tests on over 100 crystals, our DFT code's and VASP's mean charges of an element differed by 0.01 e in the median, and by about 0.3 e at most, in perchlorates, where our DFT code's match a calculation with all the electrons."}, "notes": ["Sites are numbered by element in the order of the structure's list, and are given only where an element's atoms differ by 0.05 e or more.", "A Bader charge is not an oxidation state: in a salt it's usually smaller, and in an alloy it also counts how the atoms share the space.", "Our own script averages the atoms' charges, and gives any maximum of the density on a bond between two like atoms of a non-metal or metalloid to those atoms.", "Electrons between the atoms, as in an electride, count as an atom's unless the density has a maximum there.", "The values leave out spin–orbit coupling."], "values": {"mean_charges_e": {"Pd": -0.28, "Sn": 0.83, "Sb": 0.51, "Te": 0.07}, "charges_of_unlike_sites_e": {"Pd1": -0.35, "Pd2": -0.17, "Pd3": -0.32}, "mean_basin_volumes_Å3": {"Pd": 18.0, "Sn": 15.7, "Sb": 25.3, "Te": 27.6}}, "structure": {"cell": {"a": 3.984, "c": 31.144}, "sites": [["Pd", "2a", 0, 0, 0], ["Pd", "4e", 0, 0, 0.2034], ["Pd", "8g", 0, 0.5, 0.0652], ["Sn", "2b", 0, 0, 0.5], ["Sb", "4e", 0, 0, 0.1199], ["Te", "4e", 0, 0, 0.2899]], "relaxed_in": "r²SCAN", "starting_structure": "a calculated one from the Alexandria database"}, "ground_state": {"method": "r²SCAN", "program": "our DFT code", "energy_above_hull_meV_per_atom": 36, "magnetic_order": "none"}, "run_times": {"this_property": ["Our DFT code, r²SCAN single point with Bader charges (12 atoms, 400 k-points): 55 s on 4 vCPUs (Intel Xeon)."]}}